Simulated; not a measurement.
{"stack_from_the_bottom_up": "Mo(110) | 7 atomic planes of Ti-terminated TiN(111) | Mo(110)", "subject": "The electrical resistance and the adhesion of a thin crystalline layer between two conductors, as at the floor of a via in a chip's wiring.", "series": ["Conductors on both sides of 7 atomic planes of Ti-terminated TiN(111) (what changes is the conductor, and with it the match of the lattices)", "Liners between two crystals of Mo(110) (what changes is the liner, which is one sheet, a film of about 1 nm, or a few such films)"], "method": {"structure": "Plane-wave PAW r²SCAN in our DFT code, at 0 K, with a smooth cutoff centred on 510 eV and no spin–orbit coupling. The slab has 163 atoms and 70 Å², with vacuum beyond it and a dipole correction. Its crystals share one plane lattice, at which each bulk was relaxed along the normal. Each lead's outer planes keep that bulk's spacing, and the upper ones move as one block. The rest was relaxed with 12 k-points in the plane and 0.2 eV of Gaussian smearing, without spin.", "search": "The learned potentials PET-MAD-XS and PET-MAD proposed forms, in 360 relaxations and short anneals. Those varied each crystal's translation and twin, and the number of each lead's atoms at its face (by whole formula units), which come from or go to its bulk. 2 of 2 independent searches ended within 0.01 J/m² of PET-MAD's lowest. r²SCAN relaxed 1 form, and the lowest that kept both leads' crystals whole is given. The faces, their terminations and orientation, and the repeat were chosen, and not searched. The interfaces were kept sharp, so mixing and reaction weren't tried.", "resistance": "Landauer transmission at zero bias between two semi-infinite perfect crystals, from plane-wave PAW DFT in our DFT code, in r²SCAN, PBEsol and LAK (the meta-GGA of Lebeda, Aschebrock and Kümmel), all on one structure. The junction's potential comes from a slab of 263 atoms, with about 15 Å or more of each crystal, k-points that span 38 Å or more, a Gaussian smearing of 0.1 eV and no search for lower electronic states. Each crystal's potential comes from a bulk run of its own. The plane waves fade out smoothly around 510 eV in r²SCAN, 480 eV in PBEsol and 570 eV in LAK. The conductance per area, G, is averaged over the electrons' energies at 300 K, with the atoms at rest, and is summed over 74 inequivalent k-points in r²SCAN, on a fixed mesh of 18×8. With G₁ and G₂ the perfect crystals' ballistic conductances, the specific resistance is 1/G − (1/G₁ + 1/G₂)/2, a formula that takes the arriving electrons' directions to be randomised. 1 fΩ m² is 10⁻¹⁵ Ω m².", "adhesion": "The work of adhesion parts two materials. A bare lead is left with a perfect, pure face, for which any atoms come from or go to its bulk, and a film stays on its other side. The stack has the same layers from both ends, so only its upper side was parted. Each half keeps the stack's plane lattice, and was shaken and relaxed by r²SCAN, with no search for reconstructions. The energies are single points with 26 k-points and 0.15 eV of smearing, extrapolated to none, each with a search for lower electronic states, which tries other magnetic orders in r²SCAN only. PBEsol and RPBE use r²SCAN's structures, scaled evenly to their own mean volume of the two leads."}, "checks_and_errors": {"resistance": "This method missed its lab check. On sharp joins of 27 pairs of elemental metals, the main method differed from the resistances measured in cold, mostly sputtered multilayers by a factor of 1.8 on average, with 16 too high, and several off by over threefold. A magnet counted by a quarter of the sum of its two spins' resistances. Without the 4 pairs that mix most in those samples the mean factor was 1.6. Where two pairs' measurements differ by over 75%, it ordered them rightly 83% of the time. Through a layer of h-BN it was many orders of magnitude under the one measurement, whose transferred sheet may not have been in clean contact. We found no usable measurement for a conducting liner, a residue or a compound's join. As a second code, SIESTA with TBtrans repeated 88 of our smaller junctions in PBEsol, on the same structures and by the same formula. Of those, 53 had a liner or residue, and 81 were drawn at random. It gave no result on 2 more. It hadn't finished 2 more. Our DFT code's whole resistance differed from SIESTA's by a median 1.9%, and by at most 17%.", "adhesion": "Works of adhesion missed our lab check, on 12 similar pairs, nearly all with Cu. Clean cells at 0 K differed from the measurements, most of which were made hot, by 99% of their size on average (10 too high).", "our_tests_of_these_stacks": "In 12 stacks, longer leads with refined k-points moved the resistance by under 4%, but by 9% through graphene. In eight, denser k-points moved the work by under 1%. Relaxing 4 Å more of each lead moved the work by up to 3%, and the resistance by up to 4% in six joins and by 5, 9 and 21% through three crystalline films. In 11 such stacks drawn at random, a search of twice the effort from another seed found a form over 0.01 J/m² lower once, by 0.08 J/m². The match matters more: Mo(001) | TiN(001) | Mo(001) had about three times the resistance and twice the adhesion with Mo[100] along TiN[110], atom for atom, as with their cube axes aligned, at 8:9 cells.", "limits": "The film has no vacancies or grain boundaries, and its atoms are at rest, so it lacks a real film's own resistivity, and its resistance needn't rise with its thickness. A real liner is often amorphous, off its formula or oxidised. A small repeat has no widely spaced misfit dislocations, and fixes the crystals' orientation and strain."}, "layers_in_r²SCAN": {"lower Mo": {"crystal": "bcc", "surface_cells": 10, "principal_strains_in_the_plane_percent": [0.2, -0.4], "strain_along_the_normal_percent": 0.1}, "TiN": {"crystal": "rock salt", "surface_cells": 9, "principal_strains_in_the_plane_percent": [0.9, -0.5], "height_from_its_lowest_atom_to_its_highest_A": 7.25, "mean_and_largest_distance_of_an_atom_from_its_crystal's_site_A": [0.05, 0.12], "least_angle_between_its_closest_rows_of_metal_atoms_and_those_of_the_crystal_below_deg": 0}, "upper Mo": {"crystal": "bcc", "surface_cells": 10, "principal_strains_in_the_plane_percent": [0.2, -0.4], "strain_along_the_normal_percent": 0.1, "least_angle_between_its_closest_rows_of_metal_atoms_and_those_of_the_crystal_below_deg": 0}, "atoms_added_to_the_lower_and_the_upper_lead's_perfect_face": [0, 0]}, "resistance": {"by_method": {"r²SCAN": {"specific_resistance_fOhm_m2": 2.33, "conductance_per_fOhm_m2": 0.3121, "perfect_crystal's_ballistic_conductance_per_fOhm_m2": 1.14, "percent_of_channels_reflected": 72.7, "change_in_the_resistance_on_every_other_k_point_percent": 0.5}, "PBEsol": {"specific_resistance_fOhm_m2": 2.33, "conductance_per_fOhm_m2": 0.316, "perfect_crystal's_ballistic_conductance_per_fOhm_m2": 1.19, "percent_of_channels_reflected": 73.5, "change_in_the_resistance_on_every_other_k_point_percent": 0.2}, "LAK": {"specific_resistance_fOhm_m2": 2.34, "conductance_per_fOhm_m2": 0.3078, "perfect_crystal's_ballistic_conductance_per_fOhm_m2": 1.11, "percent_of_channels_reflected": 72.1, "change_in_the_resistance_on_every_other_k_point_percent": 0.7}}, "range_across_methods_as_percent_of_their_mean": 0.8, "what_it_adds_to_a_via_of_10_by_10_nm_in_r²SCAN_ohm": 23.3}, "adhesion": {"TiN | upper Mo": {"work_of_adhesion_J_m2": {"r²SCAN": 5.05, "PBEsol": 5.21, "RPBE": 4.41}, "work_functions_of_the_parted_faces_in_r²SCAN_eV": {"lower half": 4.53, "upper half": 4.54}}}, "with_copper_for_comparison": {"Cu(111) | 7 atomic planes of Ti-terminated TiN(111) | Cu(111)": {"specific_resistance_fOhm_m2": {"r²SCAN": 3.88, "PBEsol": 3.66, "LAK": 4.08}, "work_of_adhesion_J_m2": {"r²SCAN": 3.7, "PBEsol": 3.89, "RPBE": 3.01}}}, "bonds_and_charges_in_r²SCAN": {"lower Mo | TiN": {"spacing_of_the_two_first_layers_A": 2.34, "their_ranges_of_heights_A": [0.08, 0.02], "pairs_of_the_two_materials": {"Mo-N": {"shortest_A": 3.58}, "Mo-Ti": {"shortest_A": 2.72, "within_3.48_A": {"per_nm2": 44.2, "mean_A": 2.98}}}, "atoms_at_the_interface": {"lower Mo": {"Mo": {"atoms": 10, "mean_bader_charge_e": -0.42}}, "TiN": {"Ti": {"atoms": 9, "mean_bader_charge_e": 1.39}}}}, "TiN | upper Mo": {"spacing_of_the_two_first_layers_A": 2.34, "their_ranges_of_heights_A": [0.02, 0.08], "pairs_of_the_two_materials": {"N-Mo": {"shortest_A": 3.57}, "Ti-Mo": {"shortest_A": 2.71, "within_3.48_A": {"per_nm2": 44.2, "mean_A": 2.98}}}, "atoms_at_the_interface": {"TiN": {"Ti": {"atoms": 9, "mean_bader_charge_e": 1.39}}, "upper Mo": {"Mo": {"atoms": 10, "mean_bader_charge_e": -0.42}}}}, "the leads' deeper relaxed planes": {"lower Mo": {"Mo": {"atoms": 20, "mean_bader_charge_e": 0.01}}, "upper Mo": {"Mo": {"atoms": 20, "mean_bader_charge_e": 0.01}}}, "net_bader_charge_e_per_nm2": {"lower Mo": -6.0, "TiN": 11.9, "upper Mo": -6.0}}, "notes": ["r²SCAN found moments of up to 0.7 μB in the lower half, counting the slab's far faces.", "PBEsol found moments of up to 0.6 μB in the lower half, counting the slab's far faces.", "RPBE found moments of up to 0.6 μB in the lower half, counting the slab's far faces."], "structure": {"about": "The relaxed slab. Its first 20 atoms and its next 20 are perfect crystal, which the lower and the upper lead continue.", "cell_A": [[5.2111, 0.0, 0.0], [-2.4472, 13.4455, 0.0], [0.0, 0.0, 43.0]], "atoms_A": [["Mo", -1.958, 10.756, 8.73], ["Mo", 0.403, 12.101, 8.73], ["Mo", 0.0, 0.0, 8.73], ["Mo", 2.361, 1.345, 8.73], ["Mo", -0.489, 2.689, 8.73], ["Mo", 1.871, 4.034, 8.73], ["Mo", -0.979, 5.378, 8.73], ["Mo", 1.382, 6.723, 8.73], ["Mo", -1.468, 8.067, 8.73], ["Mo", 0.892, 9.412, 8.73], ["Mo", -0.533, 10.084, 6.5], ["Mo", 1.828, 11.429, 6.5], ["Mo", -1.022, 12.773, 6.5], ["Mo", 3.786, 0.672, 6.5], ["Mo", 0.936, 2.017, 6.5], ["Mo", 3.297, 3.361, 6.5], ["Mo", 0.446, 4.706, 6.5], ["Mo", 2.807, 6.05, 6.5], ["Mo", -0.043, 7.395, 6.5], ["Mo", 2.318, 8.74, 6.5], ["Mo", 1.772, 7.106, 34.007], ["Mo", -1.078, 8.45, 34.007], ["Mo", 1.283, 9.795, 34.007], ["Mo", -1.567, 11.14, 34.007], ["Mo", 0.794, 12.484, 34.007], ["Mo", 0.39, 0.383, 34.007], ["Mo", 2.751, 1.728, 34.007], ["Mo", -0.099, 3.072, 34.007], ["Mo", 2.262, 4.417, 34.007], ["Mo", -0.588, 5.761, 34.007], ["Mo", 0.347, 7.778, 36.237], ["Mo", 2.708, 9.123, 36.237], ["Mo", -0.142, 10.467, 36.237], ["Mo", 2.219, 11.812, 36.237], ["Mo", -0.632, 13.156, 36.237], ["Mo", 4.176, 1.055, 36.237], ["Mo", 1.326, 2.4, 36.237], ["Mo", 3.687, 3.744, 36.237], ["Mo", 0.837, 5.089, 36.237], ["Mo", 3.198, 6.434, 36.237], ["Mo", -0.957, 12.773, 15.398], ["Mo", 3.786, 0.684, 15.385], ["Mo", 0.861, 2.029, 15.366], ["Mo", 3.181, 3.361, 15.393], ["Mo", 0.342, 4.698, 15.428], ["Mo", 2.756, 6.043, 15.445], ["Mo", -0.026, 7.391, 15.444], ["Mo", 2.394, 8.734, 15.429], ["Mo", -0.425, 10.072, 15.405], ["Mo", 1.931, 11.416, 15.393], ["Mo", 0.418, 12.102, 13.165], ["Mo", 0.003, -0.002, 13.149], ["Mo", 2.351, 1.342, 13.157], ["Mo", 4.704, 2.692, 13.178], ["Mo", 1.854, 4.041, 13.196], ["Mo", 4.22, 5.381, 13.212], ["Mo", 1.378, 6.72, 13.219], ["Mo", -1.462, 8.061, 13.214], ["Mo", 0.908, 9.407, 13.203], ["Mo", -1.939, 10.756, 13.188], ["Mo", 1.832, 11.42, 10.957], ["Mo", -1.02, 12.768, 10.954], ["Mo", 3.787, 0.675, 10.953], ["Mo", 0.934, 2.025, 10.954], ["Mo", 3.291, 3.369, 10.961], ["Mo", 0.44, 4.711, 10.968], ["Mo", 2.804, 6.053, 10.971], ["Mo", -0.041, 7.396, 10.973], ["Mo", 2.324, 8.737, 10.971], ["Mo", -0.526, 10.077, 10.963], ["Ti", 4.043, 5.332, 17.752], ["Ti", 1.462, 3.852, 17.753], ["Ti", 4.051, 2.351, 17.759], ["Ti", 1.377, 0.828, 17.762], ["Ti", 1.438, 12.751, 17.76], ["Ti", -1.24, 11.242, 17.75], ["Ti", 1.342, 9.748, 17.744], ["Ti", -1.246, 8.269, 17.748], ["Ti", 1.397, 6.8, 17.751], ["N", 3.165, 3.831, 18.938], ["N", 0.537, 2.343, 18.924], ["N", 3.095, 0.851, 18.913], ["N", -2.025, 12.796, 18.904], ["N", 0.53, 11.291, 18.906], ["N", 3.121, 9.793, 18.92], ["N", 0.525, 8.299, 18.933], ["N", 3.149, 6.808, 18.943], ["N", 0.558, 5.319, 18.946], ["Ti", 2.293, 5.326, 20.129], ["Ti", -0.325, 3.833, 20.121], ["Ti", 2.248, 2.341, 20.116], ["Ti", 4.807, 0.849, 20.114], ["Ti", -0.292, 12.802, 20.114], ["Ti", 2.287, 11.306, 20.117], ["Ti", -0.323, 9.809, 20.123], ["Ti", 2.286, 8.313, 20.128], ["Ti", -0.313, 6.82, 20.131], ["N", 1.402, 3.825, 21.384], ["N", 3.976, 2.333, 21.378], ["N", 1.33, 0.839, 21.368], ["N", 1.449, 12.792, 21.359], ["N", -1.183, 11.3, 21.356], ["N", 1.412, 9.806, 21.36], ["N", -1.192, 8.31, 21.367], ["N", 1.419, 6.814, 21.375], ["N", 4.023, 5.318, 21.382], ["Ti", 0.549, 5.314, 22.618], ["Ti", 3.144, 3.817, 22.624], ["Ti", 0.504, 2.323, 22.626], ["Ti", 3.061, 0.831, 22.625], ["Ti", -2.035, 12.785, 22.623], ["Ti", 0.545, 11.292, 22.616], ["Ti", 3.142, 9.799, 22.61], ["Ti", 0.54, 8.305, 22.609], ["Ti", 3.152, 6.811, 22.614], ["N", -0.317, 3.83, 23.836], ["N", 2.228, 2.326, 23.833], ["N", 4.771, 0.827, 23.823], ["N", -0.322, 12.783, 23.811], ["N", 2.27, 11.295, 23.798], ["N", -0.329, 9.807, 23.794], ["N", 2.293, 8.318, 23.799], ["N", -0.295, 6.827, 23.81], ["N", 2.315, 5.331, 23.825], ["Ti", 4.092, 5.378, 24.995], ["Ti", 1.447, 3.879, 24.985], ["Ti", 3.967, 2.366, 24.978], ["Ti", 1.268, 0.84, 24.978], ["Ti", 1.375, 12.768, 24.983], ["Ti", -1.232, 11.275, 24.987], ["Ti", 1.406, 9.801, 24.987], ["Ti", -1.158, 8.333, 24.989], ["Ti", 1.48, 6.861, 24.993], ["Mo", 0.727, 5.103, 27.34], ["Mo", 3.108, 6.441, 27.318], ["Mo", 0.309, 7.782, 27.298], ["Mo", 2.738, 9.129, 27.293], ["Mo", -0.052, 10.475, 27.303], ["Mo", 2.336, 11.815, 27.334], ["Mo", -0.538, 13.147, 27.369], ["Mo", 4.202, 1.042, 27.363], ["Mo", 1.279, 2.395, 27.342], ["Mo", 3.593, 3.754, 27.345], ["Mo", -0.606, 5.765, 29.54], ["Mo", 1.763, 7.112, 29.527], ["Mo", -1.078, 8.455, 29.52], ["Mo", 1.293, 9.794, 29.523], ["Mo", -1.551, 11.133, 29.538], ["Mo", 0.811, 12.479, 29.554], ["Mo", 0.404, 0.385, 29.574], ["Mo", 2.752, 1.73, 29.59], ["Mo", -0.111, 3.072, 29.581], ["Mo", 2.243, 4.416, 29.557], ["Mo", 3.191, 6.438, 31.769], ["Mo", 0.343, 7.778, 31.765], ["Mo", 2.709, 9.121, 31.766], ["Mo", -0.136, 10.463, 31.768], ["Mo", 2.225, 11.805, 31.774], ["Mo", -0.629, 13.148, 31.782], ["Mo", 4.176, 1.05, 31.785], ["Mo", 1.324, 2.403, 31.784], ["Mo", 3.684, 3.753, 31.782], ["Mo", 0.831, 5.097, 31.777]]}, "run_times": ["r²SCAN relaxation of a bulk crystal, in our DFT code, 2 runs (1 to 2 atoms): 5 s each on 8 vCPUs (AMD EPYC).", "r²SCAN relaxation of the bulk crystals on their common plane lattice, in our DFT code (2 atoms): 129 s on 8 vCPUs (AMD EPYC).", "search for the stack's forms with the learned potentials PET-MAD-XS and PET-MAD, 2 runs (163 atoms): 530 to 581 s each on 16 vCPUs (AMD EPYC).", "r²SCAN relaxation of the stack, in our DFT code (163 atoms): 642 s on 32 vCPUs (AMD EPYC).", "r²SCAN single point, in our DFT code, 4 runs (50 to 163 atoms): 40 to 367 s each on one H200.", "r²SCAN relaxation of one of the parted halves, in our DFT code, 3 runs (50 to 113 atoms): 11 to 104 s each on one H200.", "PBEsol relaxation of a bulk crystal, in our DFT code (1 atoms): 5 s on 8 vCPUs (AMD EPYC).", "PBEsol single point, in our DFT code, 3 runs (50 to 163 atoms): 19 to 58 s each on one H200.", "RPBE relaxation of a bulk crystal, in our DFT code (1 atoms): 5 s on 8 vCPUs (AMD EPYC).", "RPBE single point, in our DFT code, 3 runs (50 to 163 atoms): 23 to 52 s each on one H200.", "r²SCAN transmission in our DFT code (263 atoms): 125 s on one H200.", "PBEsol transmission in our DFT code (263 atoms): 115 s on one H200.", "LAK transmission in our DFT code (263 atoms): 140 s on one H200."]}